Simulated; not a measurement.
{"formula": "RbCaSb", "space_group": "P4/nmm", "property": "phonon spectrum", "method": {"name": "harmonic phonons by finite displacements in r²SCAN+rVV10", "program": "The DFT code for the forces and phonopy 4.13 for the interpolation, with our own scripts for the force constants and sums", "known_error": "In our tests of r²SCAN on insulators without moments, the highest optical frequency at Γ, without any longitudinal shift, was typically 1.3% from the measured one (91 crystals) and the entropy at 298 K 1.2% (62), with nine in ten within about 6 and 4%, but one soft polar mode was 30% too low."}, "notes": ["The force constants are from frozen waves at 10 distinct wavevectors, on a superlattice that is at least 21 Å across.", "The LO–TO splitting is from Born charges and ε∞ found by perturbation theory with r²SCAN.", "The sums over the modes are given whether or not the crystal survives to each temperature, and leave out anharmonicity and thermal expansion.", "An instability between the calculated wavevectors could be missed, as could a weak one to a uniform strain.", "The Debye temperature is that of a Debye spectrum with the same mean frequency, and can lie far from the usual one, which rests on the sound waves.", "The dispersion's lines are in the reciprocal axes of the conventional cell, and run from Γ up to the wave that doubles the primitive cell. A point with * is interpolated, which is least sure for the lowest branches, and can make a real mode imaginary. At ζ = 0 the longitudinal modes have their shift for that direction.", "The values leave out spin–orbit coupling.", "The remaining notes are on the crystal's structure and ground state.", "The gap in r²SCAN+rVV10 is typically 20 to 30% too narrow, by our tests."], "values": {"has_imaginary_modes": false, "highest_frequency_cm-1": 234, "optical_frequencies_at_gamma_cm-1": [50, 50, 54, 54, 77, 83, 83, 85, 101, 136, 171, 171, 188, 204, 204], "frequencies_at_zone_boundary_cm-1": {"Z": [20, 20, 39, 39, 56, 60, 60, 62, 78, 83, 83, 115, 136, 171, 171, 196, 204, 204], "M": [34, 34, 65, 65, 69, 69, 72, 72, 83, 83, 108, 108, 143, 143, 161, 161, 234, 234], "A": [42, 42, 54, 54, 55, 55, 77, 77, 95, 95, 108, 108, 143, 143, 161, 161, 230, 230], "X": [46, 46, 53, 53, 57, 57, 68, 68, 80, 80, 103, 103, 160, 160, 189, 189, 200, 200], "R": [46, 46, 48, 48, 51, 51, 68, 68, 80, 80, 108, 108, 160, 160, 189, 189, 200, 200]}, "dispersion_cm-1": {"(ζ, 0, 0)": {"ζ = 0": [0, 0, 0, 50, 54, 54, 61, 77, 83, 83, 85, 101, 136, 171, 188, 199, 204, 204], "ζ = 1/8*": [12, 17, 26, 51, 54, 54, 60, 78, 81, 85, 87, 101, 138, 173, 185, 199, 203, 205], "ζ = 1/4*": [27, 31, 45, 53, 54, 54, 61, 76, 78, 85, 94, 102, 142, 177, 178, 199, 200, 205], "ζ = 3/8*": [41, 43, 50, 51, 54, 61, 65, 74, 75, 83, 100, 102, 150, 169, 182, 194, 199, 203], "ζ = 1/2": [46, 46, 53, 53, 57, 57, 68, 68, 80, 80, 103, 103, 160, 160, 189, 189, 200, 200]}, "(ζ, ζ, 0)": {"ζ = 0": [0, 0, 0, 50, 54, 54, 61, 77, 83, 83, 85, 101, 136, 171, 188, 199, 204, 204], "ζ = 1/8*": [17, 24, 35, 48, 52, 56, 63, 78, 84, 85, 86, 101, 138, 169, 182, 197, 203, 210], "ζ = 1/4": [34, 38, 48, 52, 53, 60, 72, 77, 83, 87, 95, 103, 143, 164, 172, 178, 215, 219], "ζ = 3/8*": [36, 36, 58, 60, 63, 66, 72, 79, 81, 85, 103, 106, 145, 155, 161, 164, 228, 229], "ζ = 1/2": [34, 34, 65, 65, 69, 69, 72, 72, 83, 83, 108, 108, 143, 143, 161, 161, 234, 234]}, "(0, 0, ζ)": {"ζ = 0": [0, 0, 0, 50, 50, 54, 54, 77, 83, 83, 101, 104, 136, 171, 171, 195, 204, 204], "ζ = 1/8*": [6, 6, 15, 48, 48, 56, 56, 77, 83, 83, 95, 108, 136, 171, 171, 195, 204, 204], "ζ = 1/4*": [13, 13, 30, 44, 44, 58, 58, 77, 83, 83, 85, 112, 136, 171, 171, 195, 204, 204], "ζ = 3/8*": [18, 18, 41, 41, 45, 59, 59, 72, 78, 83, 83, 114, 136, 171, 171, 195, 204, 204], "ζ = 1/2": [20, 20, 39, 39, 56, 60, 60, 62, 78, 83, 83, 115, 136, 171, 171, 196, 204, 204]}}, "density_of_states": {"bin_width_cm-1": 20, "percent_of_modes": [1, 6, 25, 15, 11, 8, 1, 6, 11, 6, 7, 3]}, "mean_frequency_cm-1": 105, "mean_frequency_by_element_cm-1": {"Rb": 58, "Ca": 168, "Sb": 88}, "debye_temperature_of_the_mean_frequency_K": 201, "widest_gap_cm-1": 21, "branch_groups": [{"branches": 12, "range_cm-1": [0, 115], "kinetic_energy_percent": {"Rb": 50, "Sb": 45}}, {"branches": 6, "range_cm-1": [136, 234], "kinetic_energy_percent": {"Ca": 89, "Sb": 10}}], "zero_point_energy_meV_per_atom": 19.5, "vibrational_free_energy_meV_per_atom": {"50 K": 18, "100 K": 9, "200 K": -22, "298 K": -64, "600 K": -239, "1000 K": -531}, "vibrational_entropy_J_per_K_mol_atoms": {"50 K": 9.7, "100 K": 21.5, "200 K": 36.9, "298 K": 46.4, "600 K": 63.6, "1000 K": 76.3}, "isochoric_heat_capacity_J_per_K_mol_atoms": {"50 K": 13.6, "100 K": 20.2, "200 K": 23.5, "298 K": 24.3, "600 K": 24.8, "1000 K": 24.9}, "isochoric_specific_heat_at_298_K_J_per_g_K": 0.294, "mean_on_site_force_constant_N_per_m": {"Rb": 19, "Ca": 72, "Sb": 67}, "rms_displacement_along_one_axis_at_298_K_Å": {"Rb": 0.185, "Ca": 0.124, "Sb": 0.124}, "rms_displacement_along_one_axis_at_0_K_Å": {"Rb": 0.061, "Ca": 0.055, "Sb": 0.044}, "rms_displacement_by_axis_at_298_K_Å": {"Rb": {"c": 0.155, "perpendicular to c": 0.198}, "Ca": {"c": 0.143, "perpendicular to c": 0.114}, "Sb": {"c": 0.13, "perpendicular to c": 0.121}}}, "structure": {"origin_choice": 2, "cell": {"a": 5.354, "c": 8.433}, "sites": [["Rb", "2c", 0.25, 0.25, 0.365], ["Ca", "2a", 0.75, 0.25, 0], ["Sb", "2c", 0.25, 0.25, 0.803]], "relaxed_in": "r²SCAN+rVV10", "starting_structure": "a calculated one from the Materials Project"}, "ground_state": {"method": "r²SCAN+rVV10", "program": "dft", "energy_above_hull_meV_per_atom": 0, "magnetic_order": "none"}, "notes_on_the_results": {"notes": ["The optical frequencies at Γ are without the shift of the longitudinal modes, which takes none above the highest.", "The zone's boundary is listed only where a wave doubles the cell. The softest mode there has 64% of its kinetic energy on Sb, 20% on Ca and 16% on Rb, and moves the atoms mostly perpendicular to c."]}, "run_times": {"this_property": ["r²SCAN+rVV10 single point, 7 runs (6 atoms, 128 k-points): 14 to 43 s each on 4 vCPUs (AMD EPYC), summing to 3.9 min.", "r²SCAN+rVV10 single point, 30 runs: from 15 s (12 atoms, 64 k-points) to 40 s (24 atoms, 32 k-points) on 16 vCPUs, summing to 14 min.", "r²SCAN DFPT permittivity and Born charges with their ground state (6 atoms, 64 k-points, further k-points of its own for the field's response): 26 s on 4 vCPUs (AMD EPYC).", "phonopy, phonon spectrum and thermal properties from given force constants (6 atoms): 2 s on 4 vCPUs (AMD EPYC).", "phonopy, phonon density of states from given force constants (6 atoms): 2 s on 4 vCPUs (AMD EPYC).", "phonopy, phonon dispersion from given force constants (6 atoms): 2 s on 4 vCPUs (AMD EPYC).", "Together these used 4.0 vCPU-hours."]}}